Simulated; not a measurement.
{"formula": "Y2BiIrO8", "space_group": "Cmmm", "property": "effective masses", "method": {"name": "r²SCAN without spin–orbit coupling or phonons, as the bare bands' conductivity masses, averaged over each edge's carriers at 300 K", "program": "The DFT code and BoltzTraP2 26.3.1", "known_error": "We have no test on magnets or on bands as narrow as its electrons' and holes', whose masses depend strongly on the functional, and whose real carriers often hop as small polarons."}, "notes": ["A carrier's mass is the harmonic mean over directions.", "The distance to the next band is the least at one k-point, among the states within 0.1 eV of the edge.", "Spin–orbit coupling on its heavy atoms can change the masses markedly.", "The moments are held in their order, which a real crystal may have lost at 300 K. Another order, even of nearly the same energy, can halve or double a heavy mass.", "The remaining notes are on the crystal's structure and ground state.", "The magnetic orders were compared without spin–orbit coupling, which is strong on Ir, and can change which is lowest.", "r²SCAN can choose the wrong magnetic order, or give one to a crystal that really has none."], "caution": "Some of these results are doubtful; see the notes after them.", "values": {"electron_mass_mₑ": 7.0, "electron_masses_by_direction_mₑ": {"along a": 5.0, "along b": 7.1, "along c": 11}, "electron_density_of_states_mass_mₑ": 10, "effective_density_of_conduction_states_at_300_K_per_cm3": 8.1e+20, "distance_to_the_next_conduction_band_of_its_spin_eV": 0.0, "hole_mass_mₑ": 6.1, "hole_masses_by_direction_mₑ": {"along a": 3.2, "along b": 6.6, "along c": 37}, "hole_density_of_states_mass_mₑ": 7.9, "effective_density_of_valence_states_at_300_K_per_cm3": 5.6e+20, "distance_to_the_next_valence_band_of_its_spin_eV": 0.06}, "structure": {"cell": {"a": 6.93, "b": 7.125, "c": 6.652}, "sites": [["Y", "4k", 0, 0, 0.2552], ["Bi", "2b", 0.5, 0, 0], ["Ir", "2c", 0.5, 0, 0.5], ["O", "4g", 0.1991, 0, 0], ["O", "4h", 0.2258, 0, 0.5], ["O", "8n", 0, 0.3209, 0.2705]], "relaxed_in": "r²SCAN", "starting_structure": "a calculated one from the Alexandria database"}, "ground_state": {"method": "r²SCAN", "program": "dft", "energy_above_hull_meV_per_atom": 39, "magnetic_order": "antiferromagnetic"}, "notes_on_the_results": {"notes": ["The gap of these bands, 1.04 eV, is well under HSE06's, 2.26, so their edges may be other states than the real ones, or have other shapes.", "The magnetic cell is twice as large as the crystal's primitive cell. That folds the bands, so the next band can be the same one, brought from another wavevector.", "The remaining notes are on the crystal's structure and ground state.", "Without a U, the gap in r²SCAN of a compound with moments on an open d shell can be several times too narrow."]}, "run_times": {"this_property": ["r²SCAN single point with band energies, 7 runs (24 atoms, 128 k-points, spin-polarised): from 11 s (bands at 5 k-points) to 84 s (bands at 320 k-points) on 16 vCPUs (AMD EPYC), summing to 5.0 min.", "BoltzTraP2, band interpolation and Boltzmann transport (24 atoms, 14 bands, 362 irreducible k-points): 21 s on 4 vCPUs (Intel Xeon).", "Together these used 81 vCPU-minutes."]}}